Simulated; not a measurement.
{"formula": "Ag2Nb(S2)(P2S6)", "space_group": "Pnma", "property": "relaxed structure and ground state", "method": {"name": "r²SCAN+rVV10", "program": "dft", "in_general": "The crystal is relaxed with density functional theory in a plane-wave PAW code, using r²SCAN+rVV10, with spin. That is r²SCAN, a meta-GGA functional, with the nonlocal rVV10 term for dispersion forces. DFT starts from a learned potential's guess (PET-MAD or PET-OMat) where that lies near the starting structure, and from the starting structure too where the guess goes far. A few collinear magnetic orders are tried wherever a moment survives, and the relaxation keeps the starting symmetry unless such an order lowers it. All this is at 0 K, for perfectly ordered crystals, without zero-point energy, spin–orbit coupling or a Hubbard U."}, "structure": {"cell": {"a": 12.211, "b": 26.507, "c": 6.747}, "sites": [["Ag", "8d", 0.0808, 0.0529, 0.0056], ["Ag", "8d", 0.1544, 0.041, 0.5398], ["Nb", "8d", 0.1361, 0.696, 0.9752], ["P", "8d", 0.1111, 0.6062, 0.3157], ["P", "8d", 0.1623, 0.607, 0.6356], ["S", "4c", 0.0318, 0.25, 0.0508], ["S", "4c", 0.1958, 0.25, 0.5075], ["S", "4c", 0.2932, 0.25, 0.7491], ["S", "4c", 0.4364, 0.25, 0.2047], ["S", "8d", 0.0093, 0.6643, 0.2607], ["S", "8d", 0.0231, 0.622, 0.7869], ["S", "8d", 0.0369, 0.537, 0.2873], ["S", "8d", 0.2431, 0.5401, 0.6859], ["S", "8d", 0.2377, 0.166, 0.1845], ["S", "8d", 0.248, 0.6214, 0.1572]], "relaxed_in": "r²SCAN+rVV10", "starting_structure": "a measured one from the Crystallography Open Database", "before_relaxation": {"space_group": "Pnma", "cell": {"a": 12.219, "b": 26.372, "c": 6.752}, "sites": [["Ag", "8d", 0.0848, 0.0546, 0.0133], ["Ag", "8d", 0.1493, 0.0437, 0.5078], ["Nb", "8d", 0.1325, 0.6956, 0.9667], ["P", "8d", 0.1068, 0.6064, 0.3074], ["P", "8d", 0.1576, 0.6071, 0.6257], ["S", "4c", 0.0351, 0.25, 0.0604], ["S", "4c", 0.2002, 0.25, 0.4996], ["S", "4c", 0.2977, 0.25, 0.7404], ["S", "4c", 0.4388, 0.25, 0.1957], ["S", "8d", 0.005, 0.6645, 0.251], ["S", "8d", 0.0188, 0.6228, 0.7765], ["S", "8d", 0.0309, 0.5375, 0.2804], ["S", "8d", 0.2346, 0.5393, 0.6737], ["S", "8d", 0.2417, 0.1659, 0.1764], ["S", "8d", 0.2434, 0.6213, 0.1479]]}}, "values": {"volume_Å3_per_atom": 21.0, "density_g_per_cm3": 3.81, "formation_energy_eV_per_atom": -0.486, "cohesive_energy_eV_per_atom": 3.93, "band_gap_eV": 1.84, "least_direct_gap_eV": 1.89, "magnetic_order": "none"}, "measured": ["The calculation began from the structure of COD 1509676 (Wu and Bensch, Journal of Solid State Chemistry, 2008, doi:10.1016/j.jssc.2008.11.017)."], "notes_on_the_results": {"notes": ["Relaxed Ag₂Nb(S₂)(P₂S₆): space group Pnma, 104 atoms in the primitive cell, 21.00 Å³ per atom, 3.81 g/cm³", "Neighbours: Ag1 has 4 S (3 at 2.48 to 2.63 and 1 at 3.10 Å) and 1 Ag at 3.28 Å [AgS₄, with angles of 75, 97, 105 and 150°; 2 more S at 3.63 Å]. Ag2 has 5 S (4 at 2.57 to 2.70 and 1 at 3.04 Å) and 1 Ag at 3.28 Å. Nb has 8 S at 2.48 to 2.71 Å and 1 Nb at 2.86 Å. P1 and P2 have 3 S at 2.01 to 2.06 Å and 1 P at 2.25 Å. S1, S2, S3 and S4 have 1 S at 2.02 Å and 2 Nb at 2.48 to 2.51 Å. S5 and S9 have 1 P at 2.01 Å and 1 Nb at 2.61 to 2.62 Å (P–S–Nb 90 to 91°). S6 and S10 have 1 P at 2.02 to 2.03 Å, 1 Ag at 2.57 to 2.63 Å and 1 Nb at 2.70 to 2.71 Å. S7 has 1 P at 2.05 Å and 4 Ag (2 at 2.48 to 2.61 and 2 at 3.04 to 3.10 Å). S8 has 1 P at 2.06 Å and 3 Ag (1 at 2.49, 1 at 2.60 and 1 at 2.70 Å).", "DFT ends in this structure from the starting structure. From a learned potential's guess it ends with 24 of the 104 atoms over 0.15 Å from their places here, by up to 0.26 Å for Ag. That is 6 meV higher for all 104 atoms together, though on another k-mesh.", "Formation energy: −0.486 eV per atom, from fcc Ag (space group Fm-3m), bcc Nb (space group Im-3m), black P (space group Cmce; measured enthalpies usually start from red P or else from white P, which lies higher) and orthorhombic S₈ (space group Fddd).", "Magnetism: no moments survive from a start with parallel spins.", "Band gap (r²SCAN+rVV10): 1.84 eV, indirect, from Γ to a point near k = (0.1, 0, 0.19). At their nearest, the two edges' k-points lie 0.19 Å⁻¹ apart. The least direct gap is 1.89 eV, at a point near k = (0, 0, 0.08). Here k is in the reciprocal axes of the conventional cell."]}, "run_times": {"this_calculation": ["The learned potential PET-MAD, first guess at the structure, which DFT may not use (104 atoms): 31 s on 4 vCPUs (AMD EPYC).", "r²SCAN+rVV10 single point, 4 runs (104 atoms): from 39 s (16 k-points) to 80 s (6 k-points, spin-polarised) on 16 vCPUs, summing to 4.4 min.", "r²SCAN+rVV10 relaxation, 3 runs (104 atoms, 6 k-points): from 91 s to 2.8 min (both of those: 10 steps) on 16 vCPUs (AMD EPYC), summing to 6.3 min.", "r²SCAN+rVV10 single point with band energies, 3 runs (104 atoms, 6 k-points): from 78 s (bands at 17 k-points) to 97 s (bands at 25 k-points) on 16 vCPUs, summing to 4.5 min.", "Together these used 4.1 vCPU-hours."]}}